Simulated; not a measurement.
{"formula": "C6H17NO2P2", "space_group": "P-1", "property": "effective masses", "method": {"name": "r²SCAN+rVV10 without spin–orbit coupling or phonons, as the bare bands' conductivity masses, averaged over each edge's carriers at 300 K", "program": "The DFT code and BoltzTraP2 26.3.1"}, "notes": ["A carrier's mass is the harmonic mean over directions.", "The distance to the next band is the least at one k-point, among the states within 0.1 eV of the edge.", "A density-of-states mass gives the effective density of states at 300 K, and can lie under the conductivity mass where a band isn't parabolic.", "Values are capped at 50 mₑ. A heavier mass is only rough, and the interpolation's noise can make it far too light.", "Coordinates of k are in the reciprocal axes of the conventional cell.", "The remaining notes are on the crystal's structure and ground state.", "In a crystal of molecules, the gap in r²SCAN+rVV10 was typically 35 to 45% narrower than by G₀W₀ in our tests."], "caution": "Some of these results are doubtful; see the notes after them.", "structure": {"cell": {"a": 5.252, "b": 8.87, "c": 10.205, "alpha": 76.9, "beta": 89.85, "gamma": 87.19}, "sites": [["C", "2i", 0.1942, 0.4554, 0.1373], ["C", "2i", 0.2082, 0.2512, 0.3977], ["C", "2i", 0.2072, 0.5813, 0.3722], ["C", "2i", 0.2245, 0.1892, 0.8601], ["C", "2i", 0.2299, 0.0738, 0.6169], ["C", "2i", 0.2292, 0.8644, 0.8717], ["H", "2i", 0.0014, 0.2722, 0.4025], ["H", "2i", -0.0007, 0.5829, 0.3695], ["H", "2i", 0.013, 0.5403, 0.853], ["H", "2i", 0.0175, 0.1879, 0.8526], ["H", "2i", 0.0222, 0.0835, 0.6276], ["H", "2i", 0.0219, 0.881, 0.8627], ["H", "2i", 0.244, 0.1587, 0.3426], ["H", "2i", 0.2549, 0.3602, 0.0911], ["H", "2i", 0.2539, 0.5638, 0.0735], ["H", "2i", 0.2742, 0.9691, 0.5776], ["H", "2i", 0.2725, 0.5627, 0.4765], ["H", "2i", 0.2717, 0.6921, 0.3148], ["H", "2i", 0.2802, 0.1622, 0.9661], ["H", "2i", 0.2885, 0.3029, 0.8093], ["H", "2i", 0.2837, 0.8409, 0.9778], ["H", "2i", 0.2937, 0.7685, 0.8269], ["H", "2i", 0.4882, 0.7908, 0.4729], ["P", "2i", 0.3382, 0.428, 0.3011], ["P", "2i", 0.3653, 0.0407, 0.7855], ["O", "2i", 0.3483, 0.963, 0.2137], ["O", "2i", 0.3753, 0.5834, 0.7002], ["N", "2i", 0.3187, 0.2158, 0.5328]], "relaxed_in": "r²SCAN+rVV10", "starting_structure": "a calculated one from the Materials Project"}, "values": {"electron_mass_mₑ": 1.2, "electron_masses_by_direction_mₑ": {"normal to the bc plane": 0.86, "at 12° from [011]": 1.2, "at 3° from [01−1]": 2.2}, "electron_density_of_states_mass_mₑ": 1.2, "effective_density_of_conduction_states_at_300_K_per_cm3": 3.3e+19, "conduction_bottom_at": "Γ", "distance_to_the_next_conduction_band_eV": 0.18, "hole_mass_mₑ": 37, "hole_masses_by_direction_mₑ": {"at 4° from b": 14, "along a": "over 50", "normal to the ab plane": "over 50"}, "hole_density_of_states_mass_mₑ": 19, "effective_density_of_valence_states_at_300_K_per_cm3": 2e+21, "valence_top_at": "zone-boundary point k = (0.5, 0, −0.5)", "distance_to_the_next_valence_band_eV": 0.04}, "ground_state": {"method": "r²SCAN+rVV10", "program": "dft", "energy_above_hull_meV_per_atom": 69, "magnetic_order": "none"}, "notes_on_the_results": {"notes": ["The valence band comes within 0.02 eV of its top at Γ too.", "Holes, whose edge lies at the zone-boundary point k = (0.5, 0, −0.5): 13.6 mₑ at 4° from b, 150 along a and 1300 normal to the ab plane, with a harmonic mean of 36.9. Their band comes within 0.02 eV of that edge at Γ, where the gap counts as direct. Their density-of-states mass, with all bands and valleys, is 18.7 mₑ. At the edge's own wavevector, the next band lies 0.16 eV lower. Among the states within 0.1 eV of the edge, that vertical distance falls to about 0.04 eV."], "on_the_method": {"known_error": "We have no test on crystals of molecules or on bands as narrow as its holes', whose masses depend strongly on the functional, and whose real carriers often hop as small polarons."}}, "run_times": {"this_property": ["r²SCAN+rVV10 single point with band energies, 5 runs (56 atoms, 24 k-points): from 15 s (bands at 58 k-points) to 41 s (bands at 298 k-points) on 16 vCPUs, summing to 2.5 min.", "BoltzTraP2, band interpolation and Boltzmann transport (56 atoms, 4 bands, 587 irreducible k-points): 4 s on 4 vCPUs (AMD EPYC).", "Together these used 40 vCPU-minutes."]}}